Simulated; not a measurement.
{"series": "Films of melt-quenched TiO between two crystals of Ru(0001)", "what_changes": "the film's thickness", "about": "These values are gathered from the members' own records, and the series may have further members that aren't given here. A pair of members is compared in the methods that have both. The methods disagree on it if two put it in opposite orders, each by more than any stated margin, and it's otherwise too close to tell if one is within that margin. Signs are counted likewise. A percentage is null where the mean size is within the margin. Agreement between methods doesn't show that they're right.", "quantities": [{"quantity": "the specific resistance at 300 K, in fΩ m²", "methods_and_checks": ["Landauer transmission at zero bias between perfect leads, by plane-wave DFT, with every method on one structure. The value is 1/G − (1/G₁ + 1/G₂)/2, where G₁ and G₂ are the ballistic conductances of the two leads alone. Each quenched film is another random sample. In our first ten, a film's three samples spanned a median 19% in resistance, and 5% (but up to 42%) in rigid work. So a difference of that size between members may be chance, however well the methods agree on it. This method missed its lab check. On sharp joins of 27 pairs of elemental metals, the main method differed from the resistances measured in cold, mostly sputtered multilayers by a factor of 1.8 on average, with 16 too high, and several off by over threefold. A magnet counted by a quarter of the sum of its two spins' resistances. Without the 4 pairs that mix most in those samples the mean factor was 1.6. Where two pairs' measurements differ by over 75%, it ordered them rightly 83% of the time. Through a layer of h-BN it was many orders of magnitude under the one measurement, whose transferred sheet may not have been in clean contact. We found no usable measurement for a conducting liner, a residue or a compound's join."], "members": [{"member": "about 4 Å of melt-quenched TiO", "note": "With only 13 heavy atoms, the film is too small to be called ordered or disordered. Of its 13 O atoms, the lower lead bonds to 1 and the upper to 2. Other samples, in r²SCAN: 4.8 (0.08 J/m² higher) and 4.78 (0.11 J/m² higher).", "r²SCAN": 5.76, "PBEsol": 4.64, "LAK": 6.43}, {"member": "about 7 Å of melt-quenched TiO", "note": "The film is disordered, apart from any layering: in its most ordered slice of 16 heavy atoms, the strongest Bragg peak off the normal has 0.71 of a lattice's amplitude, against 0.67 for random places. Of its 23 O atoms, the lower lead bonds to none and the upper to none. Other samples, in r²SCAN: 7.51 (0.20 J/m² higher, and with moments of up to 0.7 μB) and 11.1 (0.28 J/m² higher, and with moments of up to 0.3 μB).", "r²SCAN": 10.6, "PBEsol": 7.47, "LAK": 12.8}], "agreement": {"margin": 0.02, "all methods": {"on_each_member's_sign": {"agree": 2, "disagree": 0}, "on_each_pair's_order": {"agree": 1, "disagree": 0}}, "PBEsol against r²SCAN": {"on_each_member's_sign": {"agree": 2, "disagree": 0}, "on_each_pair's_order": {"agree": 1, "disagree": 0}, "mean_difference": -2.12, "mean_absolute_difference_as_percent_of_the_mean_size": 26.0, "mean_absolute_difference_in_changes_between_members_as_percent_of_their_mean_size": 41.5}, "LAK against r²SCAN": {"on_each_member's_sign": {"agree": 2, "disagree": 0}, "on_each_pair's_order": {"agree": 1, "disagree": 0}, "mean_difference": 1.44, "mean_absolute_difference_as_percent_of_the_mean_size": 17.5, "mean_absolute_difference_in_changes_between_members_as_percent_of_their_mean_size": 31.6}}}, {"quantity": "the least rigid work of separation that was found, in J/m²", "methods_and_checks": ["Plane-wave DFT, at 0 K, with the other methods as single points. Each quenched film is another random sample. In our first ten, a film's three samples spanned a median 19% in resistance, and 5% (but up to 42%) in rigid work. So a difference of that size between members may be chance, however well the methods agree on it. The stack is parted at the weakest rigid cut that was found, which may run through the film, along one of its faces or just inside a lead. The rigid work of separation leaves each half's atoms as they were. Works of adhesion missed our lab check, on 12 similar pairs, nearly all with Cu. Clean cells at 0 K differed from the measurements, most of which were made hot, by 99% of their size on average (10 too high)."], "members": [{"member": "about 4 Å of melt-quenched TiO", "note": "With only 13 heavy atoms, the film is too small to be called ordered or disordered. Of its 13 O atoms, the lower lead bonds to 1 and the upper to 2. The cut leaves 5 Ti + 4 O of the film below it and 9 O + 8 Ti above. Other samples, in r²SCAN: 3.99 and 3.10.", "r²SCAN": 3.34, "PBEsol": 3.29, "RPBE": 2.39}, {"member": "about 7 Å of melt-quenched TiO", "note": "The film is disordered, apart from any layering: in its most ordered slice of 16 heavy atoms, the strongest Bragg peak off the normal has 0.71 of a lattice's amplitude, against 0.67 for random places. Of its 23 O atoms, the lower lead bonds to none and the upper to none. The cut leaves 19 O + 17 Ti of the film below it and 6 Ti + 4 O above. Other samples, in r²SCAN: 3.02 and 2.56.", "r²SCAN": 4.3, "PBEsol": 4.34, "RPBE": 3.27}], "agreement": {"margin": 0.05, "all methods": {"on_each_member's_sign": {"agree": 2, "disagree": 0}, "on_each_pair's_order": {"agree": 1, "disagree": 0}}, "PBEsol against r²SCAN": {"on_each_member's_sign": {"agree": 2, "disagree": 0}, "on_each_pair's_order": {"agree": 1, "disagree": 0}, "mean_difference": -0.005, "mean_absolute_difference_as_percent_of_the_mean_size": 1.2, "mean_absolute_difference_in_changes_between_members_as_percent_of_their_mean_size": 9.4}, "RPBE against r²SCAN": {"on_each_member's_sign": {"agree": 2, "disagree": 0}, "on_each_pair's_order": {"agree": 1, "disagree": 0}, "mean_difference": -0.99, "mean_absolute_difference_as_percent_of_the_mean_size": 25.9, "mean_absolute_difference_in_changes_between_members_as_percent_of_their_mean_size": 8.3}}}]}